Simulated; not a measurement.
{"formula": "BiTaO4", "space_group": "Pnna", "property": "the band gap in LAK, TASK, mTASK or HLE17, semilocal stand-ins for a hybrid", "method": {"name": "a meta-GGA made for gaps, starting from the crystal as relaxed in r²SCAN", "program": "VASP 6.6.1", "settings": {"functional": "HLE17"}, "run_in": "HLE17", "in_general": "Each meta-GGA is self-consistent on the ground state's structure and magnetic order, without spin–orbit coupling. In our tests against measured gaps, mean errors for s–p semiconductors and wide-gap insulators were: TASK +0.1 and −0.5 eV, mTASK +0.4 and +0.5, LAK −0.2 and −2.4, HLE17 −0.3 and −1.7, and r²SCAN −0.6 and −2.5. All were low for oxides with empty d shells, and TASK averaged −0.7 in oxides and fluorides. VASP gives the levels, and our own scripts find the band edges. Any check in GPAW calls Libxc through a wrapper of our own for LAK and HLE17, and makes some of its PAW files afresh.", "caveats": ["HLE17's authors scaled its exchange and correlation empirically, partly to match semiconductors' measured band gaps, and this crystal may have been among those used."]}, "structure": {"cell": {"a": 5.66, "b": 11.8, "c": 4.984}, "sites": [["Bi", "4c", 0.25, 0, 0.2209], ["Ta", "4d", 0.6363, 0.25, 0.25], ["O", "8e", 0.0848, 0.0977, 0.9123], ["O", "8e", 0.1435, 0.6959, 0.0059]], "relaxed_in": "r²SCAN", "starting_structure": "a measured one from the Crystallography Open Database"}, "values": {"band_gap_in_HLE17_in_eV": 3.49, "excess_of_the_least_direct_gap_over_the_band_gap_in_HLE17_in_eV": 0}, "notes_on_the_results": {"notes": ["Band gap in HLE17, by VASP, on the structure that r²SCAN gave: 3.49 eV, direct, at Γ.", "Band gap in r²SCAN itself, by our DFT code in the ground state: 3.54 eV, indirect, from Γ to a point near k = (0.19, 0, 0). Here k is in the reciprocal axes of the conventional cell."]}, "run_times": {"this_calculation": ["VASP, HLE17 ground state and band-edge search (24 atoms, 24 k-points): 10 min on 16 vCPUs (AMD EPYC)."]}}